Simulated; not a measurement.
{"formula": "SrRhCu3", "space_group": "Cmcm", "property": "relaxed structure and formation energy", "method": {"name": "r²SCAN", "program": "dft", "known_error": "On alloys and other crystals with few anions or none in our tests, it missed measured formation enthalpies by 0.05 eV per atom and volumes by 1.5% on average. Its competing phases and elements may have used any of our builds. Put on one zero, their energies agreed within 0.13 meV per atom in nine of ten, but about one magnetic run in fifty ended in another state."}, "notes": ["A learned potential took the relaxation's first steps, and DFT finished it. No distortion of lower symmetry was looked for, except any that an order of spins or orbitals brings, so the crystal may be unstable against one.", "The hull is built from a list of measured and predicted phases of these elements, in the same method. Most of those were relaxed by a learned potential and then loosely by DFT, which in a few left the potential's cell as it was.", "In our tests the cohesive energies of 22 transition metals missed by 0.4 eV per atom on average, and a compound carries its elements' errors in proportion.", "The states at the Fermi level are averaged over about 0.1 eV.", "A label such as Cu1 counts that element's sites, in the structure's order.", "The formation energy is relative to fcc Sr (ferromagnetic in r²SCAN, unlike the real metal; the moments lower that metal by about 8 meV per Sr atom), fcc Rh and fcc Cu.", "Our list of phases has no other structure of this formula, so none was compared.", "The calculation leaves out spin–orbit coupling, which is strong on Rh, and can change or remove the moments, and with them the order and any gap."], "caution": "Some of these results are doubtful; see the notes after them.", "values": {"formation_energy_eV_per_atom": -0.02, "energy_above_hull_meV_per_atom": 138, "cohesive_energy_eV_per_atom": 3.8, "band_gap_eV": 0.0, "states_at_fermi_level_per_eV_per_atom": 0.45, "unenhanced_sommerfeld_coefficient_mJ_per_K2_per_mol_of_atoms": 1.05, "density_g_per_cm3": 7.43, "volume_Å3_per_atom": 17.03, "magnetic_order": "antiferromagnetic", "kind_of_order_is_decided_in_this_method": true, "net_moment_μB_per_formula_unit": 0.0, "dimensions_of_bonding": 3, "is_polar": false, "nearest_neighbours_Å": {"Cu–Cu": 2.42, "Rh–Rh": 2.51, "Sr–Cu": 3.03}, "neighbours": {"Sr": "12 Cu (8 at 3.03 to 3.11 and 4 at 3.51 to 3.52 Å), 4 Rh at 3.33 Å and 2 Sr at 3.51 Å", "Rh": "2 Rh at 2.51 Å, 6 Cu (4 at 2.58 and 2 at 2.61 Å) and 4 Sr at 3.33 Å [icosahedron]", "Cu1": "6 Cu (2 at 2.42 and 4 at 2.82 Å), 2 Rh at 2.61 Å and 2 Sr at 3.03 Å", "Cu2": "4 Cu (1 at 2.42, 1 at 2.43 and 2 at 2.82 Å), 2 Rh at 2.58 Å and 4 Sr (2 at 3.06, 1 at 3.11 and 1 at 3.51 Å) [3 more Cu at 3.23 to 3.36 Å]"}, "lowest_mixture_of_other_formulas": [{"formula": "SrRhCu4", "space_group": "Cmmm", "share_of_atoms": 0.873, "formation_energy_eV_per_atom": -0.145, "structure_is_from": "our own calculations"}, {"formula": "Sr2RhCu", "space_group": "R3m", "share_of_atoms": 0.073, "formation_energy_eV_per_atom": -0.218, "structure_is_from": "OQMD"}, {"formula": "SrRh2", "space_group": "Fd-3m", "share_of_atoms": 0.054, "formation_energy_eV_per_atom": -0.278, "structure_is_from": "the Materials Project"}], "energy_above_that_mixture_meV_per_atom": 138}, "structure": {"cell": {"a": 5.665, "b": 11.975, "c": 5.02}, "sites": [["Sr", "4c", 0, 0.3977, 0.25], ["Rh", "4a", 0, 0, 0], ["Cu", "4c", 0, 0.8089, 0.25], ["Cu", "8g", 0.2147, 0.1583, 0.25]], "relaxed_in": "r²SCAN", "before_relaxation": {"source": "a calculated one from the Alexandria database", "space_group": "Cmcm", "cell": {"a": 5.687, "b": 12.167, "c": 5.083}, "sites": [["Sr", "4c", 0, 0.3976, 0.25], ["Rh", "4a", 0, 0, 0], ["Cu", "4c", 0, 0.8099, 0.25], ["Cu", "8g", 0.2179, 0.1575, 0.25]]}}, "notes_on_the_results": {"notes": ["DFT often gives a metal weak moments that the real one lacks, so this one's may not be real."]}, "run_times": {"relaxation_and_ground_state": ["The learned potential PET-MAD, first guess at the structure, which DFT may not use (10 atoms): 20 s on 4 vCPUs (Intel Xeon).", "r²SCAN single point, 4 runs (10 atoms): from 14 s (48 k-points, spin-polarised) to 31 s (256 k-points, spin-polarised, light settings) on 4 vCPUs (Intel Xeon), summing to 94 s.", "r²SCAN single point, 4 runs (spin-polarised): from 22 s (10 atoms, 504 k-points) to 44 s (20 atoms, 252 k-points) on 16 vCPUs (Intel Xeon), summing to 1.9 min.", "r²SCAN relaxation (10 atoms, 216 k-points, spin-polarised, 6 steps): 26 s on 16 vCPUs (Intel Xeon).", "r²SCAN single point, 6 runs (spin-polarised, light settings): from 56 s to 2.4 min (both of those: 20 atoms, 128 k-points) on 16 vCPUs, summing to 10 min.", "r²SCAN single point with band energies (20 atoms, 252 k-points, bands at 152 k-points, spin-polarised): 59 s on 16 vCPUs (AMD EPYC).", "Together these used 3.7 vCPU-hours."]}}